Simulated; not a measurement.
{"formula": "KLaPuCl6", "space_group": "P-31c", "property": "electric field gradients and quadrupole couplings", "method": {"name": "r²SCAN+U (U = 1 eV on Pu)", "program": "dft", "known_error": "In our tests on 74 crystals, none a known magnet or with a U, 83 quadrupole couplings lay typically 10% from the measured ones, but small ones can be far off, and in four salts with nearly degenerate d orbitals Fe's Mössbauer splittings were mostly 1.6 to 3 times too large."}, "notes": ["The gradients are for atoms at rest. Vzz is the tensor's principal value of largest size. A coupling is the size of eQVzz/h, for the isotope's tabulated quadrupole moment Q (Stone, IAEA, INDC(NDS)-0833, 2021).", "Spin–orbit coupling is left out, which can move the gradients at and beside Pu. In our tests it moved some heavy elements' by next to nothing, and Bi's in Bi₂Se₃ by over half.", "The gradients are those of the magnetic state, whose order, uneven filling of the orbitals or slight distortion can give a site a gradient or an asymmetry that the structure's symmetry forbids. Where it makes a site's atoms differ, the largest is given. An NQR line leaves out the hyperfine field of that order, which would split it.", "The remaining notes are on the crystal's structure and ground state.", "The ground state's two gaps alone don't show whether spin–orbit coupling has inverted the bands.", "With spin–orbit coupling a gap in r²SCAN+U is usually too narrow, unless the bands are inverted, so it needn't be nearer the real one than the gap without.", "r²SCAN+U can choose the wrong magnetic order, or give one to a crystal that really has none."], "caution": "The crystal's structure or ground state is in some doubt; see the notes after the results.", "values": {"sites": {"K": {"Vzz_1e21_V_per_m2": 0.33, "asymmetry": 0.0, "isotope": "39K", "quadrupole_coupling_size_MHz": 0.48, "highest_NQR_line_MHz": 0.24}, "La": {"Vzz_1e21_V_per_m2": 3.83, "asymmetry": 0.0, "isotope": "139La", "quadrupole_coupling_size_MHz": 19.1, "highest_NQR_line_MHz": 4.08}, "Pu": {"Vzz_1e21_V_per_m2": null}, "Cl": {"Vzz_1e21_V_per_m2": -2.91, "asymmetry": 0.07, "Vzz_axis": "at 84° to its shortest bond (to La)", "isotope": "35Cl", "quadrupole_coupling_size_MHz": 5.75, "highest_NQR_line_MHz": 2.88}}}, "structure": {"cell": {"a": 7.444, "c": 12.929}, "sites": [["K", "2b", 0, 0, 0], ["La", "2c", "1/3", "2/3", 0.25], ["Pu", "2d", "2/3", "1/3", 0.25], ["Cl", "12i", 0.0054, 0.3618, 0.1318]], "relaxed_in": "r²SCAN+U (U = 1 eV on Pu)", "starting_structure": "a calculated one from the Alexandria database"}, "ground_state": {"method": "r²SCAN+U", "program": "dft", "energy_above_hull_meV_per_atom": 51, "magnetic_order": "ferromagnetic", "kind_of_order_is_decided_in_this_method": false}, "notes_on_the_results": {"notes": ["In 10²¹ V/m², Vzz comes out as +10.2 (asymmetry 0.00) at Pu. That isn't given as a value, since the f shell may be partly filled, and this calculation can't be relied on for which of its orbitals are filled.", "Among the atoms of Cl, Vzz lies along 3 different directions.", "By Löwdin's projections, Cl's p orbital along the axis of Vzz holds 1.87 electrons, and the two across it 1.81 each on average. These counts move charge from anions to cations, so they compare only between sites with like neighbours, and to about 0.03 electron. In our tests an imbalance of under 0.2 electron followed the gradient poorly.", "The remaining notes are on the crystal's structure and ground state.", "The lowest calculated mixture of competing phases rests on the fitted energy of Pu, with which that metal's compounds can be off by 1 eV for each of its atoms. Alloys and other metal-rich compounds of Pu are left out in r²SCAN+U, and one of them might lower the mixture.", "The ground state's moments on plutonium are the spins alone, without the orbital moments that spin–orbit coupling brings. The real moments on plutonium, and their order, may be quite different, or they may vanish.", "The magnetic order is undecided, since the lowest states are too close to rank with confidence. The spins lie 7.4 Å or more apart and hardly couple, so they would be paramagnetic at all but the lowest temperatures.", "The electrons with a U may settle in several states, and this is the lowest that a search found in this cell."]}, "run_times": {"this_property": ["r²SCAN+U single point with electric field gradients (18 atoms, 75 k-points, spin-polarised): 47 s on 16 vCPUs (Intel Xeon).", "r²SCAN+U single point (18 atoms, 75 k-points, spin-polarised): 42 s on 16 vCPUs (Intel Xeon).", "Together these used 24 vCPU-minutes."]}}